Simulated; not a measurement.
{"molecule": "Cu(hfac)2", "what": "How bis(hexafluoroacetylacetonato)copper ionises, takes up an electron and breaks into ions, in the gas", "formula": "C10H2CuF12O4", "ligands": {"hfac": "hexafluoroacetylacetonato"}, "about": "Each species is calculated as one molecule in vacuum, in its lowest form found. Molecules are chosen to fill series, and some have never been made.", "series": ["The ions of Cu(hfac)X, in the gas", "The ions of CuX2, in the gas", "The ions of CuH₂₋ₙ(hfac)ₙ, in the gas", "The ions of CuF₂₋ₙ(hfac)ₙ, in the gas", "Ions by the loss of X from Cu(hfac)X, in the gas", "Ions by the loss of hfac from Cu(hfac)X, in the gas", "Ions by the loss of X from CuX2, in the gas"], "method": {"program": "PySCF 2.15.1, with density fitting. Our own code converges most of its orbitals, by direct minimisation, moves the atoms, and does some of its sums in a faster order.", "structures": "Relaxed in ωB97X-D3(BJ) and def2-TZVP (def2-SVP on C and H past 12 atoms), with core potentials beyond Kr, and with diffuse s and p functions for an anion. Differences of its forces gave the harmonic vibrations. Hirshfeld's charges and spins rest on spherical, spin-restricted Hartree–Fock atoms in their ground configurations, with fractional fillings.", "search": "A neutral's shapes, conformers and spins were searched with the learned potential OrbMol-v2, and then with DFT. Each ion was relaxed in its likely spins, first in def2-SVP, from the neutral's structure, from forms that the potential proposed and, with up to 8 atoms, from stretched and bent ones. It's the lowest form that any start reached, even if its bonds changed. Other isomers weren't searched for, and may lie lower.", "energies": "Differences of single points on those structures, with all electrons and scalar relativity (X2C), in x2c-TZVPPall with diffuse s, p and d functions (on H, x2c-TZVPall with a diffuse s). Each electronic state is the lowest found in ωB97X-D3(BJ), and the other methods start from it. Open shells are unrestricted, and so is a singlet where that was found to lower it. The main method is ωB97M-V, whose VV10 term is added after convergence, and B2GP-PLYP is a double hybrid. Each species has the spin that is lowest in ωB97M-V, unless all three other functionals put another lower. PBE0, and r²SCAN more so, tend to spread a hole or an extra electron too widely, which makes such ions too stable. An anion counts only if it holds its electron, in ωB97M-V and at its own structure, since the energy of one that doesn't depends on the basis.", "shared_terms": "Every method's value includes the same spin–orbit shift, from two-component X2C with Boettger's screening, in a split-valence basis, with 30% exact and 70% non-collinear Slater exchange, whose spin part is scaled where a transition metal's spin would otherwise change. In tests that scaling itself lowered a state by up to 0.14 eV (2% of an ionisation energy), and which states had it isn't recorded. The shift can also miss much of a degenerate level's lowering, which matters most in small radicals of heavy metals. Adiabatic values and thresholds are for 0 K, with the same unscaled zero-point energies. Vertical ones have none. An affinity is positive where the anion lies below the neutral.", "neutrals_whose_search_was_refined_in_PBE0-D3(BJ)_in_dft": ["Cu(hfac)2", "Cu(hfac)", "hfac"]}, "checks_against_measurements": ["On 24 measured vertical ionisation energies of transition metals' compounds (d⁰ and d¹⁰ halides and oxides, metallocenes and two carbonyls), ωB97M-V is off by a mean of 0.22 eV (2.3%), which passes the limit of 5% that was set beforehand, as do its trends. It had no case like this one, so this counts as unchecked.", "On 23 measured adiabatic ionisation energies of transition metals' compounds (small oxides, carbonyls, Cp compounds and three monofluorides), ωB97M-V is off by a mean of 0.22 eV (2.9%), which passes the limit of 5% that was set beforehand, as do its trends. It had no case like this one, so this counts as unchecked.", "On 36 measured adiabatic electron affinities of transition metals' compounds (mostly oxides and carbonyls, with only two halides), ωB97M-V is off by a mean of 0.20 eV (9.8%), which passes the limit of 12% that was set beforehand, as do its trends. It had no case like this one, so this counts as unchecked.", "On 14 measured vertical detachment energies (two thirds of them of metal halides' closed-shell anions), ωB97M-V is off by a mean of 0.13 eV (2.7%), but that is too few to judge. It gave no value for 1 more. Its mean signed error is -2.0%, and its largest is 0.22 eV. Its differences between related molecules are 17% off, and 5 of the 5 that are clearly not zero have the right sign. The other methods' mean errors are PBE0-D3(BJ) 11.1% on 14, r²SCAN-D4 15.0% on 14, B2GP-PLYP-D3(BJ) 5.4% on 14, CCSD(T) 1.2% on 14.", "On 16 measured thresholds of dissociative ionisation (of halomethanes, three hydrides and three carbonyls), ωB97M-V is off by a mean of 0.25 eV (2.1%), which passes the limit of 3% that was set beforehand, as do its trends. It had no case like this one, so this counts as unchecked.", "Vertical affinities and the other thresholds have no check of their own."], "check_of_the_search": "120 of these molecules, of up to 25 atoms, were drawn at random and calculated again from other starts, with twice the search. Of 63 main-group ones, 59 kept their ionisation energies and adiabatic affinity within 0.05 eV (about 0.5% of an ionisation energy), and in 1 a value changed by over 0.2 eV or only one search found the ion. Of 57 with a transition metal, 54 kept their ionisation energies and adiabatic affinity within 0.05 eV (about 0.5% of an ionisation energy), and in none a value changed by over 0.2 eV or only one search found the ion.", "check_in_a_second_code": "Psi4 1.11 repeated ωB97M-V's single points for 56 small molecules drawn at random, from its own first guess and with no search for the electronic state. Of 99 adiabatic ionisation energies and affinities, 88 agree within 0.02 eV (about 0.2% of an ionisation energy, or 1% of an affinity), and 9 differ by over 0.1 eV. In 8 of those Psi4's total energies are the higher, as they would be if it stopped in a higher state. The median difference is 0.3 meV. ", "doubts": ["Some of these results are doubtful; see the notes after them."], "ionisation": {"vertical_ionisation_energy": {"eV": {"ωB97M-V": 9.99, "PBE0-D3(BJ)": 9.58, "r²SCAN-D4": 9.23, "B2GP-PLYP-D3(BJ)": 10.16}, "agreement": "They agree on its sign, and span 0.93 eV (9% of ωB97M-V's).", "of_which_eV": {"spin–orbit": 0.0}}, "adiabatic_ionisation_energy": {"eV": {"ωB97M-V": 9.52, "PBE0-D3(BJ)": 9.44, "r²SCAN-D4": 9.27, "B2GP-PLYP-D3(BJ)": 9.68}, "agreement": "They agree on its sign, and span 0.41 eV (4% of ωB97M-V's).", "of_which_eV": {"zero-point": -0.05, "spin–orbit": 0.0}}, "the_ion's_relaxation_from_the_neutral's_structure_in_ωB97M-V_eV": -0.43, "the_orbital_that_is_emptied_in_ωB97M-V": {"percent_on": {"C 2p": 52, "O 2p": 41}, "rms_radius_Å": 2.1, "without_that_electron_it_is_a": "triplet"}}, "attachment": {"vertical_electron_affinity": {"eV": {"ωB97M-V": 2.03, "PBE0-D3(BJ)": 1.98, "r²SCAN-D4": 2.09, "B2GP-PLYP-D3(BJ)": 2.71}, "agreement": "They agree on its sign, and span 0.73 eV (36% of ωB97M-V's).", "of_which_eV": {"spin–orbit": 0.0}}, "adiabatic_electron_affinity": {"eV": {"ωB97M-V": 2.96, "PBE0-D3(BJ)": 2.8, "r²SCAN-D4": 2.72, "B2GP-PLYP-D3(BJ)": 3.48}, "agreement": "They agree on its sign, and span 0.76 eV (26% of ωB97M-V's).", "of_which_eV": {"zero-point": 0.11, "spin–orbit": 0.0}}, "anion's_vertical_detachment_energy": {"eV": {"ωB97M-V": 4.07, "PBE0-D3(BJ)": 3.91, "r²SCAN-D4": 3.8, "B2GP-PLYP-D3(BJ)": 4.67}, "agreement": "They agree on its sign, and span 0.87 eV (21% of ωB97M-V's).", "of_which_eV": {"spin–orbit": -0.05}}, "the_ion's_relaxation_from_the_neutral's_structure_in_ωB97M-V_eV": -0.82, "the_extra_electron's_orbital_in_the_relaxed_anion_in_ωB97M-V": {"percent_on": {"Cu 3d": 77, "O 2p": 16}, "rms_radius_Å": 1.4, "without_that_electron_it_is_a": "doublet"}}, "breaking": {"a_threshold_is": "The least energy that an electron has to bring, for two parts at rest in their lowest forms. An ion can appear later than that, since no barrier or rate of breaking is calculated, and attachment happens only at the molecule's resonances, which aren't calculated either. A negative threshold means that the step gives out energy. To break a bond into neutrals or an ion pair, an electron usually has to excite the molecule first, which can take several eV more than the energy given. Only the breaks that are listed were calculated, and another, such as one within a ligand or the loss of H2 or HX, may need less.", "breaks": [{"parts": [{"species": "Cu(hfac)", "name": "(hexafluoroacetylacetonato)copper", "spins": {"Cu(hfac)": "singlet", "Cu(hfac)⁺": "doublet", "Cu(hfac)⁻": "doublet"}, "in_ωB97M-V_eV": {"adiabatic ionisation energy": 8.91, "adiabatic electron affinity": 1.5}}, {"species": "hfac", "name": "the neutral radical of the hexafluoroacetylacetonato ligand", "spins": {"hfac": "doublet", "hfac⁺": "singlet", "hfac⁻": "singlet"}, "in_ωB97M-V_eV": {"adiabatic ionisation energy, to hfac⁺ (rearranged)": 9.98, "adiabatic electron affinity": 4.0}, "notes": ["hfac⁺ has 1 new C–O contact at a bonding distance (1.57 Å).", "In the search's def2-SVP, the lowest form with the neutral's bonds is a triplet 0.9 eV higher, which may not be a minimum.", "In ωB97M-V the form found of hfac⁺ lies 0.07 eV above CF3C(O)CHCO and CF3⁺, so it's at best metastable, and a loose complex of those would be lower."]}], "thresholds": [{"bond dissociation energy at 0 K": "Cu(hfac)2 → Cu(hfac) + hfac", "eV": {"ωB97M-V": 3.15, "PBE0-D3(BJ)": 3.32, "r²SCAN-D4": 3.65, "B2GP-PLYP-D3(BJ)": 2.84}, "agreement": "They agree on its sign, and span 0.81 eV (26% of ωB97M-V's).", "of_which_eV": {"zero-point": -0.13, "spin–orbit": 0.01}}, {"dissociative ionisation": "e⁻ + Cu(hfac)2 → Cu(hfac)⁺ + hfac + 2 e⁻", "eV": {"ωB97M-V": 12.06, "PBE0-D3(BJ)": 11.97, "r²SCAN-D4": 12.02, "B2GP-PLYP-D3(BJ)": 12.44}, "agreement": "They agree on its sign, and span 0.47 eV (4% of ωB97M-V's).", "of_which_eV": {"zero-point": -0.12, "spin–orbit": 0.0}, "dissociation_energy_of_Cu(hfac)2⁺_into_these_in_ωB97M-V_eV": 2.54}, {"dissociative ionisation": "e⁻ + Cu(hfac)2 → Cu(hfac) + hfac⁺ (rearranged) + 2 e⁻", "eV": {"ωB97M-V": 13.14, "PBE0-D3(BJ)": 13.37, "r²SCAN-D4": 13.71, "B2GP-PLYP-D3(BJ)": 12.8}, "agreement": "They agree on its sign, and span 0.91 eV (7% of ωB97M-V's).", "of_which_eV": {"zero-point": -0.1, "spin–orbit": 0.01}, "dissociation_energy_of_Cu(hfac)2⁺_into_these_in_ωB97M-V_eV": 3.62}, {"dissociative attachment": "e⁻ + Cu(hfac)2 → Cu(hfac)⁻ + hfac", "eV": {"ωB97M-V": 1.65, "PBE0-D3(BJ)": 1.77, "r²SCAN-D4": 1.92, "B2GP-PLYP-D3(BJ)": 1.38}, "agreement": "They agree on its sign, and span 0.54 eV (33% of ωB97M-V's).", "of_which_eV": {"zero-point": -0.22, "spin–orbit": 0.0}, "dissociation_energy_of_Cu(hfac)2⁻_into_these_in_ωB97M-V_eV": 4.61}, {"dissociative attachment": "e⁻ + Cu(hfac)2 → Cu(hfac) + hfac⁻", "eV": {"ωB97M-V": -0.85, "PBE0-D3(BJ)": -0.66, "r²SCAN-D4": -0.37, "B2GP-PLYP-D3(BJ)": -1.33}, "agreement": "They agree on its sign, and span 0.96 eV (113% of ωB97M-V's).", "of_which_eV": {"zero-point": -0.12, "spin–orbit": 0.01}, "dissociation_energy_of_Cu(hfac)2⁻_into_these_in_ωB97M-V_eV": 2.11}, {"ion pair": "e⁻ + Cu(hfac)2 → Cu(hfac)⁺ + hfac⁻ + e⁻", "eV": {"ωB97M-V": 8.06, "PBE0-D3(BJ)": 7.98, "r²SCAN-D4": 8.01, "B2GP-PLYP-D3(BJ)": 8.26}, "agreement": "They agree on its sign, and span 0.28 eV (3% of ωB97M-V's).", "of_which_eV": {"zero-point": -0.11, "spin–orbit": 0.0}}]}], "notes": ["In ωB97M-V the lowest dissociative ionisation here is e⁻ + Cu(hfac)2 → Cu(hfac)⁺ + hfac + 2 e⁻, at 12.06 eV. It's the lowest in the other methods too.", "In ωB97M-V the lowest dissociative attachment here is e⁻ + Cu(hfac)2 → Cu(hfac) + hfac⁻, at -0.85 eV. It's the lowest in the other methods too."]}, "structures": [{"species": "Cu(hfac)2", "spin": "doublet", "⟨S²⟩_in_ωB97M-V": 0.75, "in_ωB97X-D3(BJ)": {"parts": [{"part": "Cu", "count": 1, "Hirshfeld_charge_e": 0.69, "Hirshfeld_spin": 0.71}, {"part": "hfac", "count": 2, "distances_Å": {"Cu–O": [1.924, 1.924]}, "Hirshfeld_charge_e": -0.35, "Hirshfeld_spin": 0.14}], "angles_degrees": {"O–Cu–O": [88, 92, 180]}, "zero_point_energy_eV": 3.725, "atoms_Å": "Cu 0.000 0.000 0.000; F -4.103 0.665 1.962; C -4.143 0.524 0.631; F -5.066 1.371 0.149; F -4.535 -0.725 0.347; C -2.742 0.784 0.031; O -1.862 0.006 0.482; C -2.581 1.806 -0.911; C -1.322 2.059 -1.466; C -1.168 3.198 -2.501; F -0.293 4.107 -2.048; F -0.709 2.705 -3.658; F -2.330 3.823 -2.745; O -0.240 1.461 -1.228; H -3.435 2.407 -1.210; F 0.297 -4.107 2.049; C 1.168 -3.197 2.502; F 2.332 -3.819 2.749; F 0.706 -2.704 3.659; C 1.323 -2.058 1.467; O 0.240 -1.462 1.227; C 2.582 -1.803 0.914; C 2.743 -0.782 -0.028; C 4.145 -0.519 -0.625; F 5.068 -1.363 -0.141; F 4.533 0.731 -0.341; F 4.108 -0.661 -1.957; O 1.862 -0.004 -0.481; H 3.437 -2.401 1.216"}}, {"species": "Cu(hfac)2⁺", "spin": "triplet", "⟨S²⟩_in_ωB97M-V": 2.02, "spins_relaxed": ["singlet", "triplet", "quintet"], "electronic_energies_of_other_low_spins_over_this_one_eV": {"singlet": {"ωB97M-V": 0.02, "PBE0-D3(BJ)": 0.04, "r²SCAN-D4": 0.06, "B2GP-PLYP-D3(BJ)": 0.02, "note": "This is a mixture of spins (⟨S²⟩ is 1.02 in ωB97M-V), so the pure singlet's gap may differ much. It's probably about twice as large."}}, "starts_relaxed": {"by the learned potential": 60, "by DFT": 7}, "in_ωB97X-D3(BJ)": {"parts": [{"part": "Cu", "count": 1, "Hirshfeld_charge_e": 0.72, "Hirshfeld_spin": 0.69}, {"part": "hfac", "count": 1, "distances_Å": {"Cu–O": [2.031, 2.034]}, "Hirshfeld_charge_e": 0.43, "Hirshfeld_spin": 1.05}, {"part": "hfac", "count": 1, "distances_Å": {"Cu–O": [1.861, 1.862]}, "Hirshfeld_charge_e": -0.16, "Hirshfeld_spin": 0.26}], "angles_degrees": {"O–Cu–O": [86, 89, 96, 175]}, "zero_point_energy_eV": 3.678, "atoms_Å": "Cu 0.000 0.000 0.000; F -4.329 -0.211 1.595; C -4.273 0.773 0.722; F -4.541 1.940 1.320; F -5.157 0.573 -0.261; C -2.856 0.880 0.091; O -1.964 0.144 0.497; C -2.685 1.882 -0.957; C -1.396 2.102 -1.608; C -1.361 3.183 -2.726; F -1.801 4.335 -2.207; F -0.143 3.331 -3.202; F -2.196 2.795 -3.696; O -0.370 1.491 -1.334; H -3.546 2.485 -1.263; F 0.218 -4.045 2.017; C 1.092 -3.151 2.489; F 2.250 -3.766 2.735; F 0.621 -2.642 3.630; C 1.261 -2.014 1.452; O 0.172 -1.404 1.211; C 2.514 -1.760 0.891; C 2.681 -0.747 -0.053; C 4.080 -0.474 -0.659; F 4.993 -1.319 -0.181; F 4.447 0.776 -0.362; F 4.018 -0.607 -1.987; O 1.789 0.033 -0.512; H 3.369 -2.360 1.193"}}, {"species": "Cu(hfac)2⁻", "spin": "singlet", "spins_relaxed": ["singlet", "triplet"], "starts_relaxed": {"by the learned potential": 24, "by DFT": 4}, "in_ωB97X-D3(BJ)": {"parts": [{"part": "Cu", "count": 1, "Hirshfeld_charge_e": 0.38}, {"part": "hfac", "count": 2, "distances_Å": {"Cu–O": [2.079, 2.103]}, "Hirshfeld_charge_e": -0.69}], "angles_degrees": {"O–Cu–O": [90, 116, 120, 121, 122]}, "zero_point_energy_eV": 3.613, "atoms_Å": "Cu 0.000 0.000 0.000; F -1.115 4.537 0.995; C -2.162 3.689 0.957; F -3.188 4.356 0.385; F -2.521 3.434 2.230; C -1.776 2.375 0.223; O -0.819 1.785 0.751; C -2.536 2.023 -0.911; C -2.288 0.861 -1.668; C -3.204 0.603 -2.895; F -2.478 0.570 -4.030; F -3.829 -0.586 -2.782; F -4.165 1.537 -3.070; O -1.426 -0.020 -1.513; H -3.348 2.678 -1.216; F 0.735 -4.403 1.810; C 1.368 -3.370 2.405; F 2.581 -3.825 2.791; F 0.687 -3.071 3.524; C 1.428 -2.150 1.446; O 0.316 -1.634 1.242; C 2.691 -1.806 0.923; C 2.881 -0.744 0.013; C 4.329 -0.489 -0.488; F 5.243 -1.349 0.014; F 4.735 0.752 -0.155; F 4.394 -0.588 -1.830; O 2.052 0.045 -0.467; H 3.556 -2.387 1.231"}}], "notes_on_the_results": {"doubts": ["The double hybrid lies 0.62 eV outside the other functionals' range for the vertical electron affinity. Either side may be wrong, as where one determinant describes a species badly.", "The singlet of Cu(hfac)2⁺ lies too close to its triplet to be sure of its spin."]}, "run_times": ["ωB97X-D3(BJ) relaxations of a neutral species, with its vibrations, and its single points in four functionals and with spin–orbit coupling, and its ions at that structure, its Hartree–Fock orbitals and its dipole in small fields, in PySCF (29 atoms): 35,216 s on 32 vCPUs (AMD EPYC).", "search over the ions' shapes, conformers and spins, with the learned potential OrbMol-v2, 3 runs (14 to 29 atoms): 43 to 270 s each on 4 vCPUs (AMD EPYC).", "ωB97X-D3(BJ) relaxations of a cation, with its vibrations, and its single points in four functionals and with spin–orbit coupling, in PySCF (29 atoms): 24,859 s on 32 vCPUs (Intel Xeon).", "ωB97X-D3(BJ) relaxations of an anion, with its vibrations, and its single points in four functionals and with spin–orbit coupling, in PySCF (29 atoms): 17,808 s on 32 vCPUs (Intel Xeon).", "ωB97X-D3(BJ) relaxations of a neutral species, with its vibrations, and its single points in four functionals and with spin–orbit coupling, and its ions at that structure, its Hartree–Fock orbitals and its dipole in small fields, in PySCF, 2 runs (14 to 15 atoms): 1,378 to 1,497 s each on 16 vCPUs (AMD EPYC).", "ωB97X-D3(BJ) relaxations of a cation, with its vibrations, and its single points in four functionals and with spin–orbit coupling, in PySCF, 2 runs (14 to 15 atoms): 1,197 to 2,640 s each on 16 vCPUs (AMD EPYC).", "ωB97X-D3(BJ) relaxations of an anion, with its vibrations, and its single points in four functionals and with spin–orbit coupling, in PySCF, 2 runs (14 to 15 atoms): 806 to 2,122 s each on 16 vCPUs (AMD EPYC)."]}